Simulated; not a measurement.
{"formula": "CsBi4Te6", "space_group": "C2/m", "property": "the band gap in LAK, TASK, mTASK or HLE17, semilocal stand-ins for a hybrid", "method": {"name": "a meta-GGA made for gaps, starting from the crystal as relaxed in r²SCAN+rVV10", "program": "VASP 6.6.1", "settings": {"functional": "TASK"}, "run_in": "TASK", "in_general": "Each meta-GGA is self-consistent on the ground state's structure and magnetic order, without spin–orbit coupling. Against measured gaps, our mean signed errors for s–p semiconductors and for insulators over 4.5 eV were: TASK +0.1 and −0.5 eV, mTASK +0.4 and +0.5, LAK −0.2 and −2.4, HLE17 −0.3 and −1.7, and r²SCAN −0.6 and −2.5. All were low for oxides with empty d shells, and TASK averaged −0.7 in oxides and fluorides. VASP gives the levels, and our own scripts find the band edges. Any check in GPAW calls Libxc through a wrapper of our own for LAK and HLE17, and makes some of its PAW files afresh.", "caveats": ["With Tl, Pb or Bi, TASK's gaps lay 0.9 eV over the measured ones on average in our 15 tests, partly for want of spin–orbit coupling."]}, "notes": ["With Tl, Pb or Bi, TASK's gaps lay 0.9 eV over the measured ones on average in our 15 tests, partly for want of spin–orbit coupling."], "values": {"band_gap_in_TASK_in_eV": 0.88, "excess_of_the_least_direct_gap_over_the_band_gap_in_TASK_in_eV": 0.02}, "structure": {"cell": {"a": 52.026, "b": 4.397, "c": 14.53, "beta": 101.23}, "sites": [["Cs", "4i", 0.0542, 0, 0.0111], ["Cs", "4i", 0.3129, 0, 0.9845], ["Bi", "4i", 0.0149, 0, 0.2931], ["Bi", "4i", 0.0404, 0, 0.6387], ["Bi", "4i", 0.1359, 0, 0.2515], ["Bi", "4i", 0.1634, 0, 0.5912], ["Bi", "4i", 0.2646, 0, 0.2431], ["Bi", "4i", 0.2873, 0, 0.5894], ["Bi", "4i", 0.3848, 0, 0.223], ["Bi", "4i", 0.4105, 0, 0.5605], ["Te", "4i", 0.0808, 0, 0.2882], ["Te", "4i", 0.1055, 0, 0.6006], ["Te", "4i", 0.1244, 0, 0.9186], ["Te", "4i", 0.2027, 0, 0.2576], ["Te", "4i", 0.2251, 0, 0.575], ["Te", "4i", 0.2393, 0, 0.8976], ["Te", "4i", 0.3242, 0, 0.2592], ["Te", "4i", 0.346, 0, 0.5721], ["Te", "4i", 0.3775, 0, 0.8881], ["Te", "4i", 0.4418, 0, 0.2182], ["Te", "4i", 0.4665, 0, 0.5345], ["Te", "4i", 0.4922, 0, 0.8523]], "relaxed_in": "r²SCAN+rVV10", "starting_structure": "a measured one from the Crystallography Open Database"}, "notes_on_the_results": {"notes": ["Band gap in TASK, by VASP, on the structure that r²SCAN+rVV10 gave: 0.88 eV, indirect, from Γ to a point near k = (0.58, 0, −0.14). At their nearest, the two edges' k-points lie 0.08 Å⁻¹ apart. The least direct gap is 0.90 eV, at a point near k = (0.52, 0, −0.04). Here k is in the reciprocal axes of the conventional cell.", "Band gap in r²SCAN+rVV10 itself, by our DFT code in the ground state: 0.54 eV, indirect, from Γ to a point near k = (0.45, 0, −0.16)."]}, "run_times": {"this_calculation": ["VASP, TASK ground state and band-edge search (44 atoms, 40 k-points): 2.4 h on 60 vCPUs (AMD EPYC)."]}}